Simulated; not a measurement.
{"formula": "BaZn(BO3)F", "space_group": "P-6", "property": "point defect", "of": {"defect": "Li on Zn's site"}, "method": {"name": "HSE06 supercell at one k-point, with the atoms held where r²SCAN left them after a search in PBEsol, and corrected for its size", "program": "VASP 6.6.1, with our DFT code for the band gap and the permittivities, and pydefect 0.10.1 for the correction", "known_error": "Only two deep acceptors' levels were checked, which were 0.06 and 0.13 eV deeper than measured; it binds localised holes less deeply than our study in r²SCAN, by up to 2 eV in the widest gaps."}, "notes": ["Charges from +1 to −1 were calculated, in a supercell of 56 atoms whose images lie 10.0 Å apart. There, at one mean-value k-point, away from Γ, VASP relaxed twelve defect structures with PBEsol, and then, with r²SCAN, the best at each charge that the defect held. A relaxation stops, often at its first step in the second functional, once it is predicted to gain under 4 meV more in the first or 8 meV in the second, and that gain is counted. One that runs out of steps may have up to 50 meV left. The size correction (after Kumagai and Oba) uses a static permittivity of 8.9 to 11.7 by axis.", "Only the nearest neighbours are listed, so longer bonds may be left out.", "The remaining notes are on the crystal's structure and ground state.", "The gap in r²SCAN is typically 20 to 30% too narrow, by our tests."], "caution": "Some of these results are doubtful; see the notes after them.", "values": {"host_band_gap_eV": 5.47, "stable_charges": [0, -1], "further_charges_may_be_stable": true, "transition_levels": [{"charges": "0/-1", "above_valence_band_eV": 0.81, "below_conduction_band_eV": 4.67}]}, "structure": {"cell": {"a": 5.062, "c": 4.294}, "sites": [["Ba", "1a", 0, 0, 0], ["Zn", "1d", "1/3", "2/3", 0.5], ["B", "1f", "2/3", "1/3", 0.5], ["O", "3k", 0.3837, 0.074, 0.5], ["F", "1c", "1/3", "2/3", 0]], "relaxed_in": "r²SCAN", "starting_structure": "a measured one from the Crystallography Open Database"}, "ground_state": {"method": "r²SCAN", "program": "our DFT code", "energy_above_hull_meV_per_atom": 8, "magnetic_order": "none"}, "notes_on_the_results": {"notes": ["VASP then ran HSE06 on three of the defect's structures and on the perfect cell, with the atoms held. Those are the states that were stable in r²SCAN or might become so, and the hybrid hasn't tested any other charge. The valence-band top is the perfect cell's highest level, moved by r²SCAN's step from its k-point to the true top, and the gap of 5.5 eV is HSE06's by our DFT code.", "As the Fermi level rises through the gap, the defect's charge goes from 0 to −1. (0/−1) lies 0.81 eV above the valence-band top and 4.67 eV below the conduction-band bottom. No positive state was found to be stable in the gap (but no starting structure put a second hole into the first one's distortion).", "Counting from the valence-band top, the study from r²SCAN's energies, in the same gap, has (0/−1) at 1.61 eV. That study's energy at a charge of 0 isn't plain r²SCAN's, whose self-interaction tends to spread a carrier. The trapped hole's energy is taken from its orbital, as calculated in the same structure without that carrier.", "At a charge of −1, it has 3 O at 1.96 Å and 2 F at 2.17 Å, where Zn had 3 O at 1.95 Å and 2 F at 2.15 Å. At a charge of 0, with one unpaired electron and 86% of the atoms' spin on two O, it has 3 O at 1.92 to 2.20 Å and 2 F at 2.10 Å, where Zn had 3 O at 1.95 Å and 2 F at 2.15 Å.", "With self-interaction taken out, the study in r²SCAN traps a hole 1.61 eV from the valence-band top, at a charge of 0. Methods can differ by half an eV or more on such a carrier, even on one structure.", "HSE06 often makes so wide a gap too narrow, by a few tenths of an eV or, in the widest, by over 2 eV, so levels may lie further from one edge or both than is given, and one just inside the true gap may be missed."]}, "run_times": {"this_property": ["Our DFT code, r²SCAN single point (7 atoms, 150 k-points): 5 s on 4 vCPUs (Intel Xeon 6975P-C).", "Our DFT code, HSE06 single point with band energies (7 atoms, 80 k-points, bands at 3 k-points): 20 s on 16 vCPUs (AMD EPYC).", "Our DFT code, r²SCAN single point with band energies (7 atoms, 252 k-points, bands at 4 k-points): 7 s on 4 vCPUs (AMD EPYC).", "Our DFT code, r²SCAN DFPT Γ-point phonons, permittivity and Born charges with their ground state (7 atoms, 150 k-points, further k-points of its own for the field's response): 10 s on 16 vCPUs (AMD EPYC).", "pydefect, finite-size charge corrections, 18 runs: 2 to 4 s each on 4 vCPUs, summing to 50 s.", "Its runs, timed or not, include those on the perfect crystal, and the semilocal search for the defect's structures."]}}